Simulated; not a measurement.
{"formula": "Nb3Sb3O13", "space_group": "Cm", "property": "Raman spectrum", "method": {"name": "harmonic modes at Γ, from force constants, Born charges and Raman tensors by perturbation theory in r²SCAN, with Placzek's formula for a powder's areas at 532 nm and 300 K, off resonance", "program": "The DFT code, with our own scripts for the modes, their symmetries and their areas", "known_error": "In our tests on 40 insulators, half of 110 measured Raman lines were met within 1.4%, and nine in ten within 7%; none of those crystals had an imaginary mode at Γ."}, "notes": ["Strongest means of largest area. Widths aren't calculated, and a narrow line may stand taller.", "A mode whose frequency is imaginary or zero has no Raman strength.", "Only a few kinds of bond are examined in naming a mode's motion, so it may also stretch others.", "Polar modes are given at their transverse frequencies, with only the Raman area that is scattered within about 15 cm⁻¹ of those. Their longitudinal and oblique waves scatter at other frequencies, and are left out of the lines, the total and the shares.", "A negative frequency is an imaginary one.", "Stability away from Γ wasn't calculated.", "The values leave out spin–orbit coupling.", "The remaining notes are on the crystal's structure and ground state.", "In a wide-gap oxide of Ti, V, Nb, Ta, Mo or W, the gap in r²SCAN is typically 0 to 15% below the measured edge of absorption, by our tests."], "caution": "Some of these results are doubtful; see the notes after them.", "values": {"lines_allowed_by_symmetry": 54, "strongest_line_cm-1": null, "strongest_line_percent_of_area": null, "strongest_line_efficiency_1e-9_per_cm_per_sr": null, "total_efficiency_1e-9_per_cm_per_sr": null, "lines": [{"frequency_cm-1": -85, "symmetry": "A″", "area_percent_of_strongest": null, "kinetic_energy_and_motion": "Nb 85%"}, {"frequency_cm-1": 49, "symmetry": "A″", "area_percent_of_strongest": null, "kinetic_energy_and_motion": "Sb 48%, Nb 45%"}, {"frequency_cm-1": 82, "symmetry": "A″", "area_percent_of_strongest": null, "kinetic_energy_and_motion": "Sb 45%, Nb 34%, O 21%"}, {"frequency_cm-1": 97, "symmetry": "A′", "area_percent_of_strongest": null, "kinetic_energy_and_motion": "Sb 41%, Nb 40%, O 19%"}, {"frequency_cm-1": 102, "symmetry": "A″", "area_percent_of_strongest": null, "kinetic_energy_and_motion": "Sb 61%, O 24%, Nb 15%"}, {"frequency_cm-1": 118, "symmetry": "A″", "area_percent_of_strongest": null, "kinetic_energy_and_motion": "Sb 72%, Nb 16%"}, {"frequency_cm-1": 119, "symmetry": "A′", "area_percent_of_strongest": null, "kinetic_energy_and_motion": "Nb 58%, O 28%"}, {"frequency_cm-1": 132, "symmetry": "A′", "area_percent_of_strongest": null, "kinetic_energy_and_motion": "Sb 50%, O 35%"}, {"frequency_cm-1": 148, "symmetry": "A″", "area_percent_of_strongest": null, "kinetic_energy_and_motion": "O 46%, Nb 31%, Sb 23%"}, {"frequency_cm-1": 148, "symmetry": "A′", "area_percent_of_strongest": null, "kinetic_energy_and_motion": "Sb 67%, O 24%"}, {"frequency_cm-1": 157, "symmetry": "A′", "area_percent_of_strongest": null, "kinetic_energy_and_motion": "Sb 52%, O 36%"}, {"frequency_cm-1": 170, "symmetry": "A″", "area_percent_of_strongest": null, "kinetic_energy_and_motion": "O 71%, Sb 21%"}, {"frequency_cm-1": 183, "symmetry": "A′", "area_percent_of_strongest": null, "kinetic_energy_and_motion": "O 65%, Nb 28%"}, {"frequency_cm-1": 204, "symmetry": "A″", "area_percent_of_strongest": null, "kinetic_energy_and_motion": "O 80%, Nb 17%"}, {"frequency_cm-1": 205, "symmetry": "A′", "area_percent_of_strongest": null, "kinetic_energy_and_motion": "O 71%, Sb 20%"}, {"frequency_cm-1": 216, "symmetry": "A′", "area_percent_of_strongest": null, "kinetic_energy_and_motion": "O 71%, Sb 16%"}, {"frequency_cm-1": 224, "symmetry": "A′", "area_percent_of_strongest": null, "kinetic_energy_and_motion": "O 82%"}, {"frequency_cm-1": 231, "symmetry": "A″", "area_percent_of_strongest": null, "kinetic_energy_and_motion": "O 70%, Nb 24%"}, {"frequency_cm-1": 245, "symmetry": "A′", "area_percent_of_strongest": null, "kinetic_energy_and_motion": "O 89%"}, {"frequency_cm-1": 254, "symmetry": "A″", "area_percent_of_strongest": null, "kinetic_energy_and_motion": "O 96%"}, {"frequency_cm-1": 282, "symmetry": "A″", "area_percent_of_strongest": null, "kinetic_energy_and_motion": "O 98%"}, {"frequency_cm-1": 290, "symmetry": "A′", "area_percent_of_strongest": null, "kinetic_energy_and_motion": "O 85%"}, {"frequency_cm-1": 295, "symmetry": "A′", "area_percent_of_strongest": null, "kinetic_energy_and_motion": "O 91%"}, {"frequency_cm-1": 299, "symmetry": "A″", "area_percent_of_strongest": null, "kinetic_energy_and_motion": "O 77%"}, {"frequency_cm-1": 319, "symmetry": "A″", "area_percent_of_strongest": null, "kinetic_energy_and_motion": "O 86%"}, {"frequency_cm-1": 321, "symmetry": "A′", "area_percent_of_strongest": null, "kinetic_energy_and_motion": "O 51%, Nb 34%, Sb 15%"}, {"frequency_cm-1": 340, "symmetry": "A′", "area_percent_of_strongest": null, "kinetic_energy_and_motion": "O 84%"}, {"frequency_cm-1": 358, "symmetry": "A′", "area_percent_of_strongest": null, "kinetic_energy_and_motion": "O 69%, Sb 17%"}, {"frequency_cm-1": 367, "symmetry": "A″", "area_percent_of_strongest": null, "kinetic_energy_and_motion": "O 66%, Nb 26%; stretches Nb–O"}, {"frequency_cm-1": 370, "symmetry": "A′", "area_percent_of_strongest": null, "kinetic_energy_and_motion": "O 78%"}, {"frequency_cm-1": 388, "symmetry": "A′", "area_percent_of_strongest": null, "kinetic_energy_and_motion": "O 69%, Nb 17%"}, {"frequency_cm-1": 401, "symmetry": "A′", "area_percent_of_strongest": null, "kinetic_energy_and_motion": "O 57%, Nb 33%"}, {"frequency_cm-1": 431, "symmetry": "A″", "area_percent_of_strongest": null, "kinetic_energy_and_motion": "O 65%, Nb 27%"}, {"frequency_cm-1": 432, "symmetry": "A′", "area_percent_of_strongest": null, "kinetic_energy_and_motion": "O 87%"}, {"frequency_cm-1": 436, "symmetry": "A″", "area_percent_of_strongest": null, "kinetic_energy_and_motion": "O 98%; stretches Nb–O"}, {"frequency_cm-1": 441, "symmetry": "A′", "area_percent_of_strongest": null, "kinetic_energy_and_motion": "O 74%, Nb 15%"}, {"frequency_cm-1": 451, "symmetry": "A′", "area_percent_of_strongest": null, "kinetic_energy_and_motion": "O 74%, Nb 22%"}, {"frequency_cm-1": 460, "symmetry": "A″", "area_percent_of_strongest": null, "kinetic_energy_and_motion": "O 95%; stretches Nb–O"}, {"frequency_cm-1": 462, "symmetry": "A′", "area_percent_of_strongest": null, "kinetic_energy_and_motion": "O 81%"}, {"frequency_cm-1": 488, "symmetry": "A″", "area_percent_of_strongest": null, "kinetic_energy_and_motion": "O 87%; stretches Sb–O"}, {"frequency_cm-1": 498, "symmetry": "A′", "area_percent_of_strongest": null, "kinetic_energy_and_motion": "O 67%, Nb 31%; stretches Nb–O"}, {"frequency_cm-1": 506, "symmetry": "A′", "area_percent_of_strongest": null, "kinetic_energy_and_motion": "O 86%; stretches Sb–O"}, {"frequency_cm-1": 511, "symmetry": "A″", "area_percent_of_strongest": null, "kinetic_energy_and_motion": "O 88%; stretches Sb–O"}, {"frequency_cm-1": 553, "symmetry": "A′", "area_percent_of_strongest": null, "kinetic_energy_and_motion": "O 93%; stretches Sb–O"}, {"frequency_cm-1": 573, "symmetry": "A″", "area_percent_of_strongest": null, "kinetic_energy_and_motion": "O 96%; stretches Nb–O"}, {"frequency_cm-1": 593, "symmetry": "A″", "area_percent_of_strongest": null, "kinetic_energy_and_motion": "O 97%; stretches Sb–O"}, {"frequency_cm-1": 613, "symmetry": "A′", "area_percent_of_strongest": null, "kinetic_energy_and_motion": "O 95%; stretches Nb–O and Sb–O"}, {"frequency_cm-1": 661, "symmetry": "A′", "area_percent_of_strongest": null, "kinetic_energy_and_motion": "O 96%; stretches Sb–O"}, {"frequency_cm-1": 667, "symmetry": "A′", "area_percent_of_strongest": null, "kinetic_energy_and_motion": "O 96%; stretches Sb–O and Nb–O"}, {"frequency_cm-1": 697, "symmetry": "A″", "area_percent_of_strongest": null, "kinetic_energy_and_motion": "O 93%; stretches Nb–O"}, {"frequency_cm-1": 748, "symmetry": "A″", "area_percent_of_strongest": null, "kinetic_energy_and_motion": "O 94%; stretches Sb–O"}, {"frequency_cm-1": 862, "symmetry": "A′", "area_percent_of_strongest": null, "kinetic_energy_and_motion": "O 97%; stretches Nb–O and Sb–O"}, {"frequency_cm-1": 870, "symmetry": "A′", "area_percent_of_strongest": null, "kinetic_energy_and_motion": "O 99%; stretches Nb–O"}, {"frequency_cm-1": 907, "symmetry": "A″", "area_percent_of_strongest": null, "kinetic_energy_and_motion": "O 100%; stretches Nb–O"}], "optical_modes_by_where_symmetry_allows_them": {"Raman and infrared": "30A′ + 24A″"}, "mean_electronic_permittivity": 4.56}, "structure": {"cell": {"a": 13.012, "b": 7.399, "c": 7.472, "beta": 124.83}, "sites": [["Nb", "2a", 0, 0, 0], ["Nb", "4b", 0.2497, 0.2487, 0.5287], ["Sb", "2a", 1.0031, 0, 0.5086], ["Sb", "4b", 0.2533, 0.2625, 0.0884], ["O", "2a", 0.0632, 0, 0.8129], ["O", "2a", 0.3035, 0, 0.5558], ["O", "2a", 0.6778, 0, 0.9969], ["O", "2a", 0.7027, 0, 0.4576], ["O", "2a", 0.9487, 0, 0.1988], ["O", "4b", 0.1228, 0.1908, 0.565], ["O", "4b", 0.1414, 0.1891, 0.1838], ["O", "4b", 0.3707, 0.3137, 0.416], ["O", "4b", 0.3815, 0.3154, 0.8192]], "relaxed_in": "r²SCAN", "starting_structure": "a calculated one from the Materials Project"}, "ground_state": {"method": "r²SCAN", "program": "dft", "energy_above_hull_meV_per_atom": 30, "magnetic_order": "none"}, "notes_on_the_results": {"notes": ["Its lines under 50 cm⁻¹ aren't counted among the strongest, in the shares or in the efficiencies. They lie close to the laser's own line, and their areas go nearly as the inverse square of an unsure frequency. As calculated, and in percent of the strongest line above 50 cm⁻¹, the area is 48 at 49 cm⁻¹.", "By the unsettled areas, the line of largest area above 50 cm⁻¹, at 119 cm⁻¹ and of symmetry A′, has an efficiency of 249 × 10⁻⁹ per cm and steradian, and 10% of the area of all the transverse lines above 50 cm⁻¹. Together, they have 2461 × 10⁻⁹ per cm and steradian.", "The line at 102 cm⁻¹ is 84% as strong as the strongest, so a small error could make them change places.", "No strongest line or area counts as a value, since the structure is unstable as calculated.", "In the vibration at 119 cm⁻¹, with the largest move of an atom taken as 0.1 Å, the first-order changes of length include −0.08 to +0.08 Å for Nb–O (1.87 to 2.22 Å long, and changing most at 2.16).", "For the three strongest lines above 50 cm⁻¹ by the unsettled areas, the sites with at least 15% of the kinetic energy are: Nb1 (30%) and Nb2 (28%) in the A′ line at 119 cm⁻¹; Sb2 (54%) in the A″ line at 102 cm⁻¹; O8 (16%) and O5 (16%) in the A′ line at 358 cm⁻¹. An element's sites are numbered in the structure's order.", "An imaginary frequency means that in r²SCAN the crystal would distort along that vibration. Moving the atoms along the vibration at 85i cm⁻¹ would lower the space group to P1."]}, "run_times": {"this_property": ["r²SCAN DFPT Γ-point phonons, permittivity and Born charges with their ground state (19 atoms, 3×3×3 k-mesh, further k-points of its own for the field's response): 34 s on 16 vCPUs (AMD EPYC).", "r²SCAN DFPT Raman tensors and χ⁽²⁾ with their ground state (19 atoms, 3×3×3 k-mesh, further k-points of its own for the field's response): 3.3 min on 16 vCPUs (Intel Xeon).", "Together these used 62 vCPU-minutes."]}}